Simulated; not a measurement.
{"formula": "W3Mn", "space_group": "Pm-3n", "property": "magnetic ordering temperature, exchange couplings and magnons", "method": {"name": "r²SCAN linear response, with a classical Monte Carlo", "program": "The DFT code and UppASD 6.0.2"}, "notes": ["The spins are turned slightly, with all the electrons free to relax, and the energy is mapped on E = −Σ J e·e over pairs of unit vectors, so a positive J favours parallel spins.", "The response is on a k-mesh of 343 points, with 172 empty bands and a smearing of 0.1 eV.", "The model leaves out anisotropy, which can hold a collinear order against a small gain.", "The Curie–Weiss temperature is much rougher than an ordering temperature, and can have the wrong sign where couplings compete.", "A coupling's neighbours are the number of such pairs that an atom of its first site has, on average.", "The values leave out spin–orbit coupling.", "The remaining notes are on the crystal's structure and ground state.", "r²SCAN can give a metal moments that are too large, or that the real one lacks, and can choose the wrong order."], "caution": "Some of these results are doubtful; see the notes after them.", "structure": {"cell": {"a": 4.949}, "sites": [["W", "6c", 0.25, 0, 0.5], ["Mn", "2a", 0, 0, 0]], "relaxed_in": "r²SCAN", "starting_structure": "a calculated one from the Alexandria database"}, "values": {"neel_temperature_K": null, "mean_field_temperature_K": null, "curie_weiss_temperature_K": -1050, "model_keeps_the_order": false, "magnon_bandwidth_meV": null, "mean_spins_with_what_they_induce_μB": {"Mn": 2.5}, "chief_couplings": [{"pair": "Mn–Mn", "distance_Å": 4.29, "neighbours": 8, "spins": "half opposed", "J_meV": -15.5}, {"pair": "Mn–Mn", "distance_Å": 4.95, "neighbours": 6, "spins": "opposed", "J_meV": -19.1}, {"pair": "Mn–Mn", "distance_Å": 7.0, "neighbours": 12, "spins": "parallel", "J_meV": 0.9}, {"pair": "Mn–Mn", "distance_Å": 8.21, "neighbours": 12, "spins": "parallel", "J_meV": -2.7}, {"pair": "Mn–Mn", "distance_Å": 8.21, "neighbours": 12, "spins": "opposed", "J_meV": -0.6}, {"pair": "Mn–Mn", "distance_Å": 8.57, "neighbours": 8, "spins": "opposed", "J_meV": 1.6}, {"pair": "Mn–Mn", "distance_Å": 9.9, "neighbours": 6, "spins": "parallel", "J_meV": -1.6}]}, "ground_state": {"method": "r²SCAN", "program": "dft", "energy_above_hull_meV_per_atom": 139, "magnetic_order": "antiferromagnetic"}, "notes_on_the_results": {"notes": ["In this calculation it is a metal.", "All of one atom's couplings add up to: Mn +79.2 meV. In such a sum each counts as positive where it favours this order. The model fades them out between 7 and 14 Å, and each sum is of the faded ones, though the chief couplings are given whole. Pairs that the crystal's symmetry relates have different couplings in this order, which no Heisenberg model on a rigid lattice would give. The couplings are therefore averaged, and then add up to: Mn +113 meV. In the model, parallel spins lie 192 meV per spin above this order, with the structure held.", "In the model this order is stable against every small turn, so no spiral, canting or other order lies lower. That is for the averaged couplings. With those that were calculated, a small turn lowers this order's energy markedly, so a canted state or another order may lie lower.", "In a classical Monte Carlo (UppASD) it orders at 289 K, against 436 K in mean field. Couplings that oppose this order cancel 47% of those that favour it. The Monte Carlo's figure is sensitive to errors in that share.", "Magnons, by UppASD's linear spin-wave theory without anisotropy: their band is 102 meV wide, and the lowest branch's long waves travel at up to 18 km/s. Another branch, with little or no gap, reaches 49 km/s, by the same theory in our own scripts. The second is taken as the magnons' speed. The higher magnons would be broadened by the electrons' spin flips.", "Since the couplings that were calculated leave this order far from stable, neither its ordering temperatures nor its magnons count as values."]}, "run_times": {"this_property": ["r²SCAN single point (16 atoms, 4×4×4 k-mesh, spin-polarised, light settings): 17 s on 4 vCPUs (Intel Xeon).", "r²SCAN single point with exchange couplings (16 atoms, 7×7×7 k-mesh, spin-polarised): 7.4 min on 16 vCPUs (AMD EPYC).", "UppASD, classical Heisenberg Monte Carlo temperature scan with the model's ground state and spin waves (4 spins and 360 couplings per cell, supercells of some thousands of spins): 40 s on 16 vCPUs (AMD EPYC).", "Together these used 2.2 vCPU-hours."]}}